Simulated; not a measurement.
{"formula": "TaNbInC", "space_group": "P-6m2", "property": "electric field gradients and quadrupole couplings", "method": {"name": "r²SCAN", "program": "dft", "known_error": "In our tests on 74 crystals, 83 quadrupole couplings of various elements lay typically 10% from the measured ones, and within 25% four times in five, though small ones can be far off."}, "notes": ["The gradients are for atoms at rest. Vzz is the tensor's principal value of largest size. A coupling is the size of eQVzz/h, for the isotope's tabulated quadrupole moment Q (Stone, IAEA, INDC(NDS)-0833, 2021). A site's number counts its element's sites in the structure's order.", "Spin–orbit coupling is left out, which can move the gradients at and beside Ta and In. In our tests it moved some heavy elements' by next to nothing, and Bi's in Bi₂Se₃ by over half."], "caution": "Some of these results are doubtful; see the notes after them.", "structure": {"cell": {"a": 3.165, "c": 14.447}, "sites": [["Ta", "2g", 0, 0, 0.3336], ["Nb", "2h", "1/3", "2/3", 0.1677], ["In", "1a", 0, 0, 0], ["In", "1d", "1/3", "2/3", 0.5], ["C", "2i", "2/3", "1/3", 0.2519]], "relaxed_in": "r²SCAN", "starting_structure": "a calculated one from the Open Quantum Materials Database"}, "values": {"sites": {"Ta": {"Vzz_1e21_V_per_m2": 11.1, "asymmetry": 0.0, "isotope": "181Ta", "quadrupole_coupling_size_MHz": 850, "highest_NQR_line_MHz": 182}, "Nb": {"Vzz_1e21_V_per_m2": 4.06, "asymmetry": 0.0, "isotope": "93Nb", "quadrupole_coupling_size_MHz": 31.4, "highest_NQR_line_MHz": 5.24}, "In1": {"Vzz_1e21_V_per_m2": -21.2, "asymmetry": 0.0, "Vzz_axis": "along c", "isotope": "115In", "quadrupole_coupling_size_MHz": 395, "highest_NQR_line_MHz": 65.9}, "In2": {"Vzz_1e21_V_per_m2": -19.6, "asymmetry": 0.0, "Vzz_axis": "along c", "isotope": "115In", "quadrupole_coupling_size_MHz": 366, "highest_NQR_line_MHz": 60.9}, "C": {"Vzz_1e21_V_per_m2": 0.14, "asymmetry": 0.0}}}, "ground_state": {"method": "r²SCAN", "program": "dft", "energy_above_hull_meV_per_atom": 27, "magnetic_order": "none"}, "notes_on_the_results": {"notes": ["By Löwdin's projections, In1's p orbital along the axis of Vzz holds 0.98 electrons, and the two across it 0.64 each on average; In2's p orbital along the axis of Vzz holds 1.01 electrons, and the two across it 0.67 each on average. These counts move charge from anions to cations, so they compare only between sites with like neighbours, and to about 0.03 electron. In our tests such counts followed large changes of a gradient, but not always those of about 10%.", "At Ta, Nb and C, a coarser mesh of k-points may change the gradient by up to a quarter, or by 0.04 × 10²¹ V/m² where it is small."]}, "run_times": {"this_property": ["r²SCAN single point with electric field gradients (8 atoms, 4,056 k-points): 14 s on 16 vCPUs (AMD EPYC).", "r²SCAN single point with electric field gradients (8 atoms, 2,000 k-points): 31 s on 4 vCPUs (AMD EPYC).", "r²SCAN single point (8 atoms, 1,024 k-points): 23 s on 4 vCPUs (AMD EPYC).", "Together these used 7.3 vCPU-minutes."]}}